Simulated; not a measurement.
{"formula": "LaIrSi", "space_group": "P2_13", "property": "dilute substitutional solute", "of": {"solute": "Sb"}, "method": {"name": "r²SCAN supercell, relaxed in a fixed cell and corrected for its strain", "program": "dft", "known_error": "In pure non-magnetic metals, plain r²SCAN missed 22 measured heats of solution by 0.13 eV on average and up to 0.5, 32 changes of volume by 0.6 Å³ and up to 3.8, with transition metals' the worst, and 18 bindings with a vacancy by 0.07 eV and up to 0.2, and all three heats at saturation were 0.3 to 0.7 eV too high; no compound was checked."}, "notes": ["One atom of Sb took the place of one of Si or Ir or La in a supercell of 48 atoms that repeats every 11.1 Å, and the atoms were relaxed in the fixed cell. Each of three unlike sites was calculated.", "The values leave out spin–orbit coupling."], "caution": "The crystal's structure or ground state is in some doubt; see the notes after the results.", "structure": {"cell": {"a": 6.413}, "sites": [["La", "4a", 0.1114, 0.1114, 0.1114], ["Ir", "4a", 0.8245, 0.8245, 0.8245], ["Si", "4a", 0.4068, 0.4068, 0.4068]], "relaxed_in": "r²SCAN", "starting_structure": "a measured one from the Crystallography Open Database"}, "values": {"replaces": "Si", "heat_of_solution_from_its_element_eV": -1.2, "chemical_potential_of_the_replaced_atom_for_that_heat_from_its_element_eV": -1.7, "heat_of_solution_at_saturation_eV": 1.27, "change_of_volume_Å3_per_solute_atom": 10.6}, "ground_state": {"method": "r²SCAN", "program": "dft", "energy_above_hull_meV_per_atom": 0, "magnetic_order": "none"}, "notes_on_the_results": {"notes": ["Its heat of solution on Si is −1.20 eV, counted from rhombohedral Sb (space group R-3m), so dissolving it gives off heat. That is for the growth of the host that favours the solute most, with a chemical potential, counted from the element at 0 K, of −1.70 eV for Si, in equilibrium with solid LaIr from Alexandria. The heat would be 0.18 eV on Ir and 1.77 eV on La, in the growth that favours each. So those differences needn't be site preferences. The Sb prefers the site of Si to that of Ir by 2.05 eV where the host is grown poorest in Si, the site of Si to that of Ir by 0.81 eV where it is poorest in Ir, and the site of Si to that of Ir by 1.68 eV where it is poorest in La. At saturation the heat on Si is 1.27 eV, with chemical potentials, counted from the elements at 0 K, of −2.10 eV for Sb and −1.32 eV for Si, in equilibrium with solid LaSb from the Materials Project and solid LaIr₂Si (structure by analogy). That heat depends on how stable solid LaIr₂Si really is, for which only a predicted structure was used. The higher the heat at saturation, the less dissolves.", "With the Sb on Si, relaxing moves the nearest atoms: 3 Ir by 0.22 Å outwards. The Sb ends 0.05 Å off the site, and as nearest neighbours has 3 Ir at 2.56 Å. By the cell's stress and the host's bulk modulus, each atom of Sb would swell the crystal by 10.6 Å³, or 48% of a mean atom's volume. For the fixed cell's strain, 0.03 eV has been taken off its energy there. This state has no moments, and no run started with one on the solute.", "On Ir the Sb would change the volume by +12.1 Å³, and has 3 Si at 2.62 Å. On La it would change the volume by −5.0 Å³, and has 4 Ir at 2.74 to 2.87 Å, 7 Si at 3.28 to 3.83 Å and 3 La at 3.76 Å.", "No site between the atoms was calculated. Each cell was relaxed again after the Sb had been pushed 0.3 Å off its place, so that no symmetry could hold it. That gained no more than 0.02 eV. A lower form may still have been missed. Zero-point motion and the entropy of vibrations are left out.", "The remaining notes are on the crystal's structure and ground state.", "Learned potentials relaxed some other structures of this formula and put them higher, and DFT didn't calculate them, so one may still be lower."]}, "run_times": {"this_property": ["Choice of a supercell: 2 s on 16 vCPUs (AMD EPYC).", "r²SCAN single point, 9 runs: from 13 s (12 atoms, 864 k-points) to 2.5 min (48 atoms, 6×6×6 k-mesh) on 16 vCPUs (AMD EPYC), summing to 9.6 min.", "r²SCAN relaxation in a fixed cell, 9 runs (48 atoms, 3×3×3 k-mesh): from 34 s (5 steps) to 1.8 min (7 steps) on 16 vCPUs (AMD EPYC), summing to 8.2 min.", "Together these used 4.8 vCPU-hours.", "Its runs, timed or not, include those on the perfect crystal, but not any shared ones behind its elements' energies and its competing phases."]}}